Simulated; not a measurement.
{"formula": "Sr3ZnRhO6", "space_group": "R-3c", "property": "band gap and magnetic moments under pressure", "method": {"name": "r²SCAN, from cells of slightly less and more volume with the shape and atoms relaxed, at 0 K", "program": "dft", "known_error": "In our tests of r²SCAN on nine mostly stiff crystals without moments, the gap's dE/d ln V was on average 1.0 eV from the measured one and its dE/dP 7 meV per GPa, though a soft crystal's error per GPa can be many times that, and those tests say nothing of a magnet's slopes."}, "notes": ["The remaining notes are on the crystal's structure and ground state.", "r²SCAN can choose the wrong magnetic order, or give one to a crystal that really has none."], "caution": "Some of these results are doubtful; see the notes after them.", "structure": {"cell": {"a": 9.607, "c": 11.13}, "sites": [["Sr", "18e", 0.3649, 0, 0.25], ["Zn", "6a", 0, 0, 0.25], ["Rh", "6b", 0, 0, 0], ["O", "36f", 0.0202, 0.1726, 0.3877]], "relaxed_in": "r²SCAN", "starting_structure": "a measured one from the Crystallography Open Database"}, "values": {"gap_slope_with_pressure_meV_per_GPa": -11.2, "gap_slope_with_log_volume_eV": 1.31, "least_direct_gap_slope_with_log_volume_eV": 0.95, "log_moment_slope_with_log_volume": 0.14, "hydrostatic_bulk_modulus_GPa": 118}, "ground_state": {"method": "r²SCAN", "program": "dft", "energy_above_hull_meV_per_atom": 0, "band_gap_eV": 0.09, "magnetic_order": "ferromagnetic"}, "notes_on_the_results": {"notes": ["With 1% less and more volume (steps of 0.01 in ln V), and the shape and atoms relaxed, in the same magnetic order, the pressure changes by +1.20 and −1.15 GPa, which is a bulk modulus of 118 GPa. Each 1% of volume changes a by 0.34% and c by 0.31%.", "The r²SCAN gap changes by −14 meV when squeezed and by +13 meV when stretched, so dE/d ln V is 1.31 eV and dE/dP is −11.2 meV per GPa.", "The least direct gap changes by −10 meV when squeezed and by +9 meV when stretched, so its dE/d ln V is 0.95 eV and its dE/dP is −8.1 meV per GPa.", "The integral of the spin density's size, which is 0.10 μB per atom, changes by −0.14% when squeezed and by +0.14% when stretched, so d ln m/d ln V is 0.14. The net moment doesn't change.", "A slope of under 1 eV in the volume is within the method's error, so even its sign is unsure.", "The remaining notes are on the crystal's structure and ground state.", "A distortion to a lower symmetry strains the crystal by up to 1.5% and shifts atoms by up to 0.09 Å, which is averaged out in the structure that is given.", "Without a U, the gap in r²SCAN of a compound with moments on an open d shell can be several times too narrow.", "The ground state leaves out spin–orbit coupling, which is strong on Rh, and can change or remove the moments, and with them the order and any gap."]}, "run_times": {"this_property": ["r²SCAN relaxation in a fixed cell, 7 runs (44 atoms, 72 k-points, spin-polarised): from 39 s (1 step) to 2.5 min (6 steps) on 16 vCPUs (AMD EPYC), summing to 12 min.", "r²SCAN single point, 4 runs (22 atoms, spin-polarised): from 16 s (128 k-points) to 41 s (320 k-points) on 16 vCPUs (AMD EPYC), summing to 1.9 min.", "r²SCAN single point with band energies, 3 runs (22 atoms, spin-polarised): from 37 s (128 k-points, bands at 116 k-points) to 52 s (320 k-points, bands at 117 k-points) on 16 vCPUs (AMD EPYC), summing to 2.3 min.", "Together these used 4.3 vCPU-hours."]}}